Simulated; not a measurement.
{"formula": "PdH", "space_group": "Fm-3m", "property": "relaxed structure and ground state", "method": {"name": "LDA", "program": "dft", "in_general": "The crystal is relaxed with density functional theory in a plane-wave PAW code, using LDA, the local density approximation, with spin. DFT starts from a learned potential's guess (PET-MAD or PET-OMat) where that lies near the starting structure, and from the starting structure too where the guess goes far. A few collinear magnetic orders are tried wherever a moment survives, and the relaxation keeps the starting symmetry unless such an order lowers it. All this is at 0 K, for perfectly ordered crystals, without zero-point energy, spin–orbit coupling, a Hubbard U or long-range dispersion forces.", "caveats": ["Its PAW files were made for PBE, and in tests two programs' LDA formation energies typically differed by 0.01 eV per atom, and by 0.02 in oxides."]}, "structure": {"cell": {"a": 4.04}, "sites": [["Pd", "4a", 0, 0, 0], ["H", "4b", 0.5, 0.5, 0.5]], "relaxed_in": "LDA", "starting_structure": "a measured one from the Crystallography Open Database", "before_relaxation": {"space_group": "Fm-3m", "cell": {"a": 4.085}, "sites": [["Pd", "4a", 0, 0, 0], ["H", "4b", 0.5, 0.5, 0.5]]}}, "values": {"volume_Å3_per_atom": 8.24, "density_g_per_cm3": 10.82, "formation_energy_eV_per_atom": -0.233, "band_gap_eV": 0.0, "magnetic_order": "none"}, "measured": ["Measured at an unlisted temperature: a = 4.085 Å (Schirber and Morosin, Physical Review B 12, 117, 1975; COD 1539199). The relaxed volume is 3.3% smaller."], "notes_on_the_results": {"notes": ["Relaxed PdH: space group Fm-3m, 2 atoms in the primitive cell, 8.24 Å³ per atom, 10.82 g/cm³", "Neighbours: Pd has 6 H at 2.02 Å and 12 Pd at 2.86 Å [PdH₆ octahedron]. H has 6 Pd at 2.02 Å.", "Formation energy: −0.233 eV per atom, from fcc Pd (space group Fm-3m) and H₂ molecules.", "Magnetism: no moments. No lower state came from starting with parallel spins.", "Band gap (LDA): none, so it is a metal. The density of states at the Fermi level, averaged over about 0.1 eV, is 0.23 per eV per atom."]}, "run_times": {"this_calculation": ["LDA single point, 4 runs (2 atoms): from 3 s (15×15×15 k-mesh, spin-polarised, light settings) to 6 s (8×8×8 k-mesh, spin-polarised) on 4 vCPUs, summing to 17 s.", "LDA relaxation, 2 runs (2 atoms, 5 steps): 4 s (17×17×17 k-mesh) and 5 s (23×23×23 k-mesh) on 4 vCPUs (AMD EPYC).", "LDA single point with band energies (2 atoms, 14×14×14 k-mesh, bands at 376 k-points): 4 s on 4 vCPUs (Intel Xeon).", "Together these used 2.0 vCPU-minutes."]}}